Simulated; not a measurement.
{"formula": "Pb2NbO2(SeO3)2Cl", "space_group": "P2_1", "property": "Pockels effect", "method": {"name": "r²SCAN perturbation theory for χ⁽²⁾, the Raman tensors, the Born charges and the vibrations at Γ, in a clamped cell at 0 K and at low optical frequency", "program": "The DFT code, with our own scripts for combining those by Veithen, Gonze and Ghosez's formula", "known_error": "In our tests on ten bulk crystals with gaps over 1.5 eV in r²SCAN, a main entry was typically 16% from the measured one and 0.6 to 1.3 times it, but three or four times off against films of AlN and GaN, and other entries were rougher."}, "notes": ["r is in Voigt's notation, with x along a, y along b and z normal to both. Symmetry gives the entries that aren't listed, and all change sign in the inverted crystal.", "Each largest value is over all polarisations of the light and directions of the field. The field's sense, which isn't given, is the one that makes r positive, and its parts' signs follow that.", "A field E changes the refractive index n by −n³rE/2.", "The electrons' and the ions' parts are given for the six largest entries only.", "Where a cation has a lone pair, as Pb, Bi and Sn can, r²SCAN can greatly overstate the polar distortion, as it did in PbTiO₃ and Sn₂P₂S₆.", "The values leave out spin–orbit coupling.", "The remaining notes are on the crystal's structure and ground state.", "The gap in r²SCAN is typically 20 to 30% too narrow, by our tests."], "structure": {"cell": {"a": 8.656, "b": 5.429, "c": 10.803, "beta": 112.31}, "sites": [["Pb", "2a", 0.1837, 0, 0.202], ["Pb", "2a", 0.3122, 0.4523, 0.5213], ["Nb", "2a", 0.342, 0.4465, 0.9302], ["Se", "2a", 0.1142, 0.9479, 0.7932], ["Se", "2a", 0.483, 0.4443, 0.2715], ["Cl", "2a", 0.1421, 0.9306, 0.4523], ["O", "2a", 0.0918, 0.3998, 0.2654], ["O", "2a", 0.1262, 0.2184, 0.8807], ["O", "2a", 0.1759, 0.7344, 0.923], ["O", "2a", 0.3185, 0.3815, 0.1267], ["O", "2a", 0.3289, 0.505, 0.7648], ["O", "2a", 0.421, 0.6967, 0.3339], ["O", "2a", 0.4383, 0.2198, 0.3672], ["O", "2a", 0.4695, 0.1415, 0.9637]], "relaxed_in": "r²SCAN", "starting_structure": "a measured one from the Crystallography Open Database"}, "values": {"largest_r_pm_per_V": 7.32, "largest_n3r_pm_per_V": 72.3, "largest_n3r_over_the_permittivity_along_the_field_pm_per_V": 2.5, "of_the_largest_r": {"light_polarised": "along b", "field": "along b", "electrons_part_pm_per_V": 0.25, "ions_part_pm_per_V": 7.06, "clamped_permittivity_along_the_field": 29.2, "vibrations_that_give_most": [{"frequency_cm-1": 97, "part_pm_per_V": 1.64, "kinetic_energy": "49% on O, 22% on Cl, 14% on Pb and 13% on Se"}, {"frequency_cm-1": 185, "part_pm_per_V": 1.53, "kinetic_energy": "57% on O and 33% on Nb"}, {"frequency_cm-1": 52, "part_pm_per_V": 1.48, "kinetic_energy": "69% on Pb, 11% on Nb and 10% on O"}]}, "of_the_largest_n3r_over_the_permittivity": {"light_polarised": "at θ = 86° from z and φ = 91° from x", "field": "at θ = 75° from z and φ = 117° from x", "refractive_index": 2.145, "r_pm_per_V": 6.35, "electrons_part_pm_per_V": 0.23, "ions_part_pm_per_V": 6.12, "clamped_permittivity_along_the_field": 25.1, "vibrations_that_give_most": [{"frequency_cm-1": 97, "part_pm_per_V": 1.41, "kinetic_energy": "49% on O, 22% on Cl, 14% on Pb and 13% on Se"}, {"frequency_cm-1": 185, "part_pm_per_V": 1.31, "kinetic_energy": "57% on O and 33% on Nb"}]}, "r_pm_per_V": {"r22": 7.32, "r32": 2.44, "r12": 1.67, "r43": 1.03, "r61": 0.78, "r63": 0.69, "r41": -0.16, "r52": -0.05}, "electrons_parts_pm_per_V": {"r22": 0.25, "r32": 0.22, "r12": 0.06, "r43": 0.2, "r61": 0.04, "r63": -0.06}, "ions_parts_pm_per_V": {"r22": 7.06, "r32": 2.23, "r12": 1.61, "r43": 0.83, "r61": 0.74, "r63": 0.75}, "refractive_indices_for_light_polarised": {"at θ = 71° from z and φ = 180° from x": 1.945, "at θ = 19° from z and φ = 0° from x": 2.077, "along b": 2.146}}, "ground_state": {"method": "r²SCAN", "program": "dft", "energy_above_hull_meV_per_atom": 0, "magnetic_order": "none"}, "notes_on_the_results": {"notes": ["The electrons' response keeps r²SCAN's own gap, which is about 2.8 eV on its k-mesh, though a mesh can miss the band edges. The cell is clamped, as above its acoustic resonances, so the part that a piezoelectric strain adds is left out.", "The product n³r is largest for about the same light and field as r."]}, "run_times": {"this_property": ["r²SCAN DFPT Raman tensors and χ⁽²⁾ with their ground state (28 atoms, 45 k-points, further k-points of its own for the field's response): 7.9 min on 16 vCPUs (Intel Xeon).", "r²SCAN DFPT Γ-point phonons, permittivity and Born charges with their ground state (28 atoms, 36 k-points, further k-points of its own for the field's response): 2.9 min on 16 vCPUs (AMD EPYC).", "Together these used 2.9 vCPU-hours."]}}